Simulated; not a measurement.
{"layers_of": "CH3O", "formula": "CH3O", "series": "Only the coverage changes.", "face": "Mo(321)", "about": "Part of a network of reactions for the thermal atomic layer deposition of Mo on itself. The slab was cut from the crystal at rev-vdW-DF2's lattice (a = 3.149 Å), and is 8.2 Å thick, with its lowest 45% of atoms held. It has narrow (110) terraces, between close-packed steps. In rev-vdW-DF2's tests of this slab with Cl, CO and an adatom, a finer k-mesh than the energies' moved an energy of adsorption by up to 0.02 eV (0.9%), a wider cell (where the site was the same) by 0.010 eV (0.5%), and more held layers by 0.007 eV (0.4%), where the percentages are of those energies' mean size.", "method": "Plane-wave PAW DFT in our DFT code. rev-vdW-DF2 made the structures and vibrations, from starts that learned potentials proposed, and r²SCAN+rVV10, optB88-vdW and RPBE are single points on those structures. optB88-vdW is close kin to rev-vdW-DF2, so their agreement shows little. RPBE has no dispersion, so it binds large fragments too weakly, to the slab and to each other. A star marks what is adsorbed. Energies are electronic, with no zero-point energy unless they say so. PET-MAD ran with D3 dispersion. The slab is Mo66, with its lowest 30 atoms held, in a cell of 1.11 nm² by 27.5 Å, with a dipole correction. Its k-mesh is 2×2 shifted for structures and 3×3 for energies, which are extrapolated from a Gaussian smearing of 0.2 eV. Each energy had a search for lower electronic states. rev-vdW-DF2's also tested for a magnet, and the other methods have spin only where it found one. Each layer is the lowest that was found with every copy whole and touching the slab, and with no atom of the slab over about 1.8 Å from its site. It has to repeat with the cell, so an order that doesn't fit is missed. Copies may not come within bonding distance, of about 1.25 single bonds, except by metal, Si or B atoms, or as bare P. Nothing here tests a layer against breaking up, or against a compound of the film.", "known_errors": ["Against 9 binding energies of H, O and small molecules on Ru, Rh and Ir, derived from measurements, the mean absolute error was 0.33 eV (29% of the mean size) in rev-vdW-DF2, 0.49 (43%) in r²SCAN+rVV10, 0.33 (29%) in optB88-vdW and 0.29 (25%) in RPBE. In rev-vdW-DF2, all of them were too strong. RPBE's error is mostly that of NH₃ and two alkanes, which it binds too weakly or not at all. In rev-vdW-DF2, 7 differences between them of over 0.2 eV (0.61 on average) were 25% off, and 100% had the right sign. So rev-vdW-DF2 missed our pass mark (0.2 eV and 25%, with differences under 50% off and 85% right in sign). Trends between faces are barely tested. No measured case had a halogen, a precursor or a large ligand, or was on Mo or a compound.", "Against the 7 densest layers seen in vacuum on Ru and Rh, the mean absolute error was 0.10 of a layer (17% of the mean size) in rev-vdW-DF2, 0.14 (23%) in r²SCAN+rVV10, 0.10 (17%) in optB88-vdW and 0.08 (14%) in RPBE. Ours end where one more molecule binds by under 30 kT, partly at assumed temperatures, and Cl's and Br's were 56% and 31% too dense in rev-vdW-DF2, though slow sticking may limit the measured ones. Against 2 measured falls of binding with coverage on Ru, the mean absolute error was 0.18 eV (41% of the mean size) in rev-vdW-DF2, 0.15 (34%) in r²SCAN+rVV10, 0.18 (40%) in optB88-vdW and 0.07 (16%) in RPBE. So rev-vdW-DF2 met our pass mark (20% in the layers, and 0.2 eV and 50% in the falls). No measured case was of a large ligand, or on Mo or a compound.", "For 42 random fragments and faces, a search twice as long from another seed differed by 0.010 eV a copy on average over 216 counts (4% of their mean change with coverage), and 0.24 at worst, where no atom of the slab had moved by over 0.8 Å. Where one had, it was 0.037 eV a copy on average over 69 counts (11% of their mean change with coverage), and 0.23 at worst.", "In 54 random cases with no spin in the narrower cells, VASP's r²SCAN+rVV10 gave the changes in a copy's mean energy with coverage within 0.011 eV of this program's on average (2.4% of their mean size), and 0.05 eV at worst."], "search": "At each count the learned potential PET-MAD began 64 to 96 relaxations, of ordered and random arrangements and of changes to the lowest. Another learned potential also ranked the lowest, with short anneals. DFT relaxed up to 7 of each count, and a lower one may exist.", "reaction": "CH4(g) + H2O(g) → CH3O* + 1.5 H2(g)", "how_to_read": "A further copy's energy is the mean for those added since the row before. Structures have z from the clean slab's highest atom, and leave out H. Distances between copies leave out H. Only the last listed copy vibrates, with everything else still, and it needn't be a typical one.", "clean_face_in_rev-vdW-DF2": {"sides_Å": [[9.96, 0.0], [-1.99, 11.18]], "repeats_of_its_smallest_cell": 6, "work_function_eV": 4.45, "highest_atoms_Å": "Mo 5.02 -0.02 -2.32; Mo 5.02 9.29 -2.31; Mo 3.02 1.84 -2.32; Mo 7.01 7.43 -2.32; Mo -0.96 5.56 -2.31; Mo 1.03 3.70 -2.32; Mo 6.00 2.38 -1.45; Mo 7.99 0.52 -1.45; Mo 4.01 4.24 -1.45; Mo 7.99 9.83 -1.45; Mo 0.03 7.97 -1.45; Mo 2.02 6.10 -1.45; Mo 0.97 10.40 -0.74; Mo 2.96 8.54 -0.74; Mo 0.97 1.08 -0.74; Mo 4.95 6.67 -0.74; Mo 6.94 4.81 -0.74; Mo 8.93 2.95 -0.74; Mo 3.97 10.88 0.00; Mo 5.96 9.02 0.00; Mo 3.96 1.57 0.00; Mo 7.95 7.16 0.00; Mo -0.02 5.30 0.00; Mo 1.97 3.43 0.00"}, "layers": [{"copies": 1, "per_nm²": 0.9, "each_further_copy_eV": {"rev-vdW-DF2": -0.82, "r²SCAN+rVV10": -0.89, "optB88-vdW": -0.92, "RPBE": -0.18, "range": "0.74 eV, 105% of their mean size (0.10 eV without RPBE)", "signs": "agree"}, "in_rev-vdW-DF2": {"copies_by_their_bonds": {"O to 2 Mo": 1}, "bonds_to_the_slab_Å": {"O–Mo": "2.08"}, "mean_bader_charge_e": -0.6, "work_function_eV": 4.14, "largest_move_of_a_slab_atom_Å": 0.12, "the_last_copy's_wavenumbers_cm-1": "63 95 119 175 335 364 988 1121 1139 1411 1431 1434 2908 2984 3004", "structure_Å": "C 7.87 9.02 2.65; O 7.19 8.31 1.60"}}, {"copies": 4, "per_nm²": 3.6, "each_further_copy_eV": {"rev-vdW-DF2": -0.81, "r²SCAN+rVV10": -0.89, "optB88-vdW": -0.91, "RPBE": -0.1, "range": "0.81 eV, 120% of their mean size (0.10 eV without RPBE)", "signs": "agree"}, "mean_of_all_copies_eV": {"rev-vdW-DF2": -0.81, "r²SCAN+rVV10": -0.89, "optB88-vdW": -0.91, "RPBE": -0.12}, "in_rev-vdW-DF2": {"copies_by_their_bonds": {"O to 2 Mo": 4}, "bonds_to_the_slab_Å": {"O–Mo": "2.05 to 2.13"}, "to_the_nearest_other_copy_Å": "2.84 to 4.80", "mean_bader_charge_e": -0.6, "work_function_eV": 3.54, "largest_move_of_a_slab_atom_Å": 0.18, "the_last_copy's_wavenumbers_cm-1": "68 98 144 185 329 399 987 1124 1137 1409 1423 1436 2891 2966 2993", "structure_Å": "C 7.92 9.04 2.61; O 7.21 8.30 1.60; C 2.47 1.94 2.88; O 3.09 2.59 1.76; C 6.03 1.56 2.59; O 5.30 0.78 1.64; C 1.93 5.52 2.57; O 1.18 4.70 1.67"}}, {"copies": 6, "per_nm²": 5.4, "each_further_copy_eV": {"rev-vdW-DF2": -0.67, "r²SCAN+rVV10": -0.77, "optB88-vdW": -0.78, "RPBE": 0.2, "range": "0.98 eV, 162% of their mean size (0.11 eV without RPBE)", "signs": "differ, but only by RPBE's"}, "mean_of_all_copies_eV": {"rev-vdW-DF2": -0.76, "r²SCAN+rVV10": -0.85, "optB88-vdW": -0.87, "RPBE": -0.01}, "in_rev-vdW-DF2": {"copies_by_their_bonds": {"O to 2 Mo": 6}, "bonds_to_the_slab_Å": {"O–Mo": "2.08 to 2.09"}, "to_the_nearest_other_copy_Å": "2.73", "mean_bader_charge_e": -0.58, "work_function_eV": 3.3, "largest_move_of_a_slab_atom_Å": 0.18, "the_last_copy's_wavenumbers_cm-1": "80 127 167 189 395 426 994 1127 1138 1407 1425 1439 2892 2958 2983", "structure_Å": "C 6.48 7.54 2.87; O 7.08 8.18 1.74; C 6.02 11.05 2.54; O 5.24 10.20 1.70; C 0.05 7.32 2.54; O -0.74 6.47 1.70; C 4.49 0.09 2.87; O 5.08 0.72 1.74; C 4.03 3.60 2.54; O 3.25 2.75 1.70; C 0.51 3.81 2.87; O 1.10 4.45 1.74"}}, {"copies": 9, "per_nm²": 8.1, "each_further_copy_eV": {"rev-vdW-DF2": -0.14, "r²SCAN+rVV10": -0.2, "optB88-vdW": -0.27, "RPBE": 1.08, "range": "1.35 eV, 320% of their mean size (0.13 eV without RPBE)", "signs": "differ, but only by RPBE's"}, "mean_of_all_copies_eV": {"rev-vdW-DF2": -0.55, "r²SCAN+rVV10": -0.63, "optB88-vdW": -0.67, "RPBE": 0.35}, "in_rev-vdW-DF2": {"copies_by_their_bonds": {"O to 2 Mo": 6, "O to 3 Mo": 3}, "bonds_to_the_slab_Å": {"O–Mo": "2.08 to 2.33"}, "to_the_nearest_other_copy_Å": "2.71 to 3.21", "mean_bader_charge_e": -0.62, "work_function_eV": 2.69, "largest_move_of_a_slab_atom_Å": 0.21, "the_last_copy_is_bonded": "O to 2 Mo", "the_last_copy's_wavenumbers_cm-1": "115 192 209 240 391 417 996 1125 1139 1408 1424 1440 2878 2943 2986", "structure_Å": "C 3.83 3.48 2.66; O 3.16 2.65 1.73; C -0.79 10.37 1.81; O -0.82 10.60 0.39; C 2.76 7.03 1.80; O 3.09 6.93 0.41; C 6.24 7.46 2.84; O 6.96 8.08 1.79; C 2.44 11.17 2.87; O 3.04 11.83 1.76; C 7.09 3.10 1.84; O 7.14 3.18 0.41; C -0.58 6.62 3.07; O -0.90 6.28 1.74; C 5.83 10.92 2.66; O 5.14 10.10 1.73; C 0.47 3.51 2.82; O 1.03 4.33 1.79"}}, {"copies": 10, "per_nm²": 9.0, "each_further_copy_eV": {"rev-vdW-DF2": 0.56, "r²SCAN+rVV10": 0.41, "optB88-vdW": 0.45, "RPBE": 1.96, "range": "1.55 eV, 183% of their mean size (0.15 eV without RPBE)", "signs": "agree"}, "mean_of_all_copies_eV": {"rev-vdW-DF2": -0.44, "r²SCAN+rVV10": -0.53, "optB88-vdW": -0.56, "RPBE": 0.51}, "in_rev-vdW-DF2": {"copies_by_their_bonds": {"O to 2 Mo": 6, "O to 3 Mo": 4}, "bonds_to_the_slab_Å": {"O–Mo": "2.08 to 2.31"}, "to_the_nearest_other_copy_Å": "2.71 to 3.04", "mean_bader_charge_e": -0.62, "work_function_eV": 2.42, "largest_move_of_a_slab_atom_Å": 0.24, "the_last_copy_is_bonded": "O to 2 Mo", "the_last_copy's_wavenumbers_cm-1": "159 202 231 343 368 422 1013 1127 1134 1405 1439 1454 2890 2955 2980", "structure_Å": "C 4.70 5.36 1.79; O 5.06 5.09 0.43; C 2.37 1.90 2.91; O 3.04 2.52 1.81; C 0.79 8.93 1.80; O 1.10 8.78 0.41; C 4.11 8.80 2.63; O 4.82 9.72 1.80; C 9.22 0.80 1.77; O 9.14 1.19 0.40; C 7.30 8.64 3.06; O 7.05 8.18 1.75; C 5.20 0.70 3.14; O 5.00 0.59 1.74; C 6.81 2.97 1.75; O 7.06 3.09 0.36; C 1.63 4.99 2.96; O 1.09 4.41 1.78; C 8.64 5.85 3.00; O 9.13 6.35 1.77"}}, {"copies": 12, "per_nm²": 10.8, "each_further_copy_eV": {"rev-vdW-DF2": 1.18, "r²SCAN+rVV10": 1.06, "optB88-vdW": 1.06, "RPBE": 2.64, "range": "1.58 eV, 106% of their mean size (0.12 eV without RPBE)", "signs": "agree"}, "mean_of_all_copies_eV": {"rev-vdW-DF2": -0.17, "r²SCAN+rVV10": -0.26, "optB88-vdW": -0.29, "RPBE": 0.87}, "in_rev-vdW-DF2": {"copies_by_their_bonds": {"O to 2 Mo": 8, "O to 3 Mo": 4}, "bonds_to_the_slab_Å": {"O–Mo": "2.09 to 2.24"}, "to_the_nearest_other_copy_Å": "2.75 to 2.77", "mean_bader_charge_e": -0.62, "work_function_eV": 2.22, "largest_move_of_a_slab_atom_Å": 0.22, "the_last_copy_is_bonded": "O to 2 Mo", "the_last_copy's_wavenumbers_cm-1": "158 231 265 328 380 425 1033 1119 1134 1406 1443 1458 2886 2941 2996", "structure_Å": "C 0.96 8.13 1.66; O 1.10 8.62 0.34; C 9.87 2.15 2.22; O 9.56 1.67 0.91; C 4.87 4.98 1.76; O 5.10 4.97 0.36; C -1.11 10.57 1.76; O -0.88 10.56 0.36; C 3.37 2.65 3.13; O 3.14 2.58 1.75; C 3.89 7.73 2.22; O 3.59 7.26 0.91; C 2.33 11.03 2.99; O 2.88 11.62 1.83; C 5.36 10.68 3.05; O 5.33 10.39 1.67; C -1.65 5.44 2.99; O -1.10 6.03 1.83; C 6.94 2.54 1.67; O 7.08 3.03 0.34; C 7.35 8.24 3.14; O 7.12 8.17 1.75; C 1.38 5.09 3.05; O 1.35 4.80 1.67"}}, {"copies": 13, "per_nm²": 11.7, "each_further_copy_eV": {"rev-vdW-DF2": 2.62, "r²SCAN+rVV10": 2.5, "optB88-vdW": 2.58, "RPBE": 4.14, "range": "1.64 eV, 55% of their mean size (0.12 eV without RPBE)", "signs": "agree"}, "mean_of_all_copies_eV": {"rev-vdW-DF2": 0.04, "r²SCAN+rVV10": -0.05, "optB88-vdW": -0.07, "RPBE": 1.12}, "in_rev-vdW-DF2": {"copies_by_their_bonds": {"O to 2 Mo": 8, "O to 3 Mo": 5}, "bonds_to_the_slab_Å": {"O–Mo": "2.06 to 2.38"}, "to_the_nearest_other_copy_Å": "2.57 to 2.75", "mean_bader_charge_e": -0.62, "work_function_eV": 2.31, "largest_move_of_a_slab_atom_Å": 0.34, "the_last_copy_is_bonded": "O to 2 Mo", "the_last_copy's_wavenumbers_cm-1": "198 238 307 326 404 416 1027 1110 1131 1401 1441 1465 2899 2943 2964", "structure_Å": "C 1.37 5.17 3.04; O 1.06 4.59 1.79; C 5.71 1.47 3.09; O 5.53 1.16 1.73; C 8.41 5.47 3.09; O 8.75 5.97 1.82; C 7.40 8.19 3.10; O 6.91 7.93 1.80; C 5.17 10.13 3.19; O 5.31 10.23 1.78; C 1.03 7.83 1.56; O 1.09 8.54 0.34; C 10.08 1.77 2.44; O 10.24 2.06 1.06; C -1.36 10.22 1.51; O -0.95 10.50 0.19; C 4.96 4.85 1.71; O 5.11 4.97 0.30; C 3.01 2.76 3.15; O 3.13 2.79 1.75; C 7.56 2.94 1.61; O 7.12 3.12 0.27; C 3.89 7.57 2.23; O 3.58 7.19 0.89; C 1.44 10.56 2.76; O 1.10 11.22 1.58"}}, {"copies": 14, "per_nm²": 12.6, "each_further_copy_eV": {"rev-vdW-DF2": 3.17, "r²SCAN+rVV10": 3.07, "optB88-vdW": 3.11, "RPBE": 4.82, "range": "1.75 eV, 49% of their mean size (0.10 eV without RPBE)", "signs": "agree"}, "mean_of_all_copies_eV": {"rev-vdW-DF2": 0.27, "r²SCAN+rVV10": 0.17, "optB88-vdW": 0.16, "RPBE": 1.38}, "in_rev-vdW-DF2": {"copies_by_their_bonds": {"O to 2 Mo": 8, "O to 3 Mo": 6}, "bonds_to_the_slab_Å": {"O–Mo": "2.04 to 2.53"}, "to_the_nearest_other_copy_Å": "2.59 to 2.79", "mean_bader_charge_e": -0.62, "work_function_eV": 2.46, "largest_move_of_a_slab_atom_Å": 0.32, "the_last_copy_is_bonded": "O to 3 Mo", "the_last_copy's_wavenumbers_cm-1": "323 351 371 435 474 515 1058 1090 1196 1378 1441 1470 2866 3071 3193", "structure_Å": "C 2.65 6.37 1.44; O 3.02 6.75 0.15; C 2.98 9.12 2.95; O 2.91 9.47 1.59; C 1.06 4.99 3.12; O 0.79 4.32 1.89; C 8.26 5.36 3.13; O 8.47 5.75 1.78; C 5.42 1.43 3.16; O 5.19 1.06 1.82; C 5.60 10.42 3.13; O 5.53 10.51 1.73; C 5.45 7.04 2.76; O 5.04 7.61 1.54; C -0.25 0.93 1.66; O -0.76 1.23 0.36; C 5.12 4.37 1.64; O 5.02 4.90 0.33; C 2.74 2.71 3.18; O 2.92 2.68 1.78; C 7.53 2.75 1.68; O 7.15 3.11 0.35; C 2.42 -0.11 2.54; O 2.41 0.12 1.14; C 8.03 8.59 3.04; O 7.53 8.47 1.73; C 0.34 8.42 1.32; O 1.01 8.55 0.09"}}, {"copies": 16, "per_nm²": 14.4, "mean_of_all_copies_eV": {"rev-vdW-DF2": 0.67, "r²SCAN+rVV10": 0.62, "optB88-vdW": 0.55, "RPBE": 1.79}, "in_rev-vdW-DF2": {"copies_by_their_bonds": {"O to 3 Mo": 8, "O to 2 Mo": 5, "O to 1 Mo": 3}, "bonds_to_the_slab_Å": {"O–Mo": "2.03 to 2.40"}, "to_the_nearest_other_copy_Å": "2.50 to 2.80", "mean_bader_charge_e": -0.61, "work_function_eV": 2.88, "largest_move_of_a_slab_atom_Å": 1.76, "the_last_copy_is_bonded": "O to 3 Mo", "the_last_copy's_wavenumbers_cm-1": "247 302 372 378 441 522 996 1097 1127 1356 1407 1440 2787 3028 3180", "structure_Å": "C 5.16 4.32 1.39; O 5.27 4.91 0.12; C 0.28 8.05 1.71; O -0.56 7.58 0.65; C 5.38 6.38 3.53; O 5.51 6.75 2.15; C 3.30 3.12 3.09; O 2.92 2.77 1.78; C 5.46 9.09 4.95; O 5.69 8.90 3.59; C 7.98 4.84 2.99; O 7.96 5.34 1.64; C 0.29 1.95 2.51; O 0.29 2.13 1.09; C 0.49 11.07 2.37; O 0.39 11.38 0.98; C 8.38 8.17 4.19; O 8.06 7.56 2.99; C 7.43 2.47 1.35; O 7.10 3.06 0.10; C 5.07 0.75 3.17; O 5.00 0.89 1.76; C 7.76 0.18 3.12; O 7.32 -0.37 1.88; C 7.88 10.12 1.41; O 7.10 9.27 0.60; C 0.89 5.09 3.28; O 0.74 4.76 1.91; C 2.70 8.45 3.39; O 3.28 8.80 2.15; C 2.87 6.18 1.24; O 2.80 5.21 0.21"}}, {"copies": 18, "per_nm²": 16.2, "mean_of_all_copies_eV": {"rev-vdW-DF2": 1.03, "r²SCAN+rVV10": 1.01, "optB88-vdW": 0.9, "RPBE": 2.18}, "in_rev-vdW-DF2": {"copies_by_their_bonds": {"O to 3 Mo": 9, "O to 1 Mo": 6, "O to 2 Mo": 3}, "bonds_to_the_slab_Å": {"O–Mo": "2.03 to 2.23"}, "to_the_nearest_other_copy_Å": "2.65 to 2.73", "mean_bader_charge_e": -0.6, "work_function_eV": 3.15, "largest_move_of_a_slab_atom_Å": 1.21, "the_last_copy_is_bonded": "O to 3 Mo", "the_last_copy's_wavenumbers_cm-1": "318 377 415 456 466 686 958 1095 1120 1375 1492 1520 3076 3199 3224", "structure_Å": "C 8.15 10.20 1.16; O 7.29 9.33 0.43; C 8.08 0.82 1.63; O 7.40 0.13 0.57; C 4.22 2.82 3.93; O 3.72 2.14 2.82; C 6.21 10.27 3.93; O 5.71 9.60 2.82; C 4.10 4.55 1.63; O 3.42 3.86 0.57; C 0.12 8.27 1.63; O -0.56 7.58 0.57; C 5.62 0.39 4.24; O 5.69 0.37 2.84; C 7.61 7.84 4.24; O 7.68 7.83 2.84; C 0.23 6.55 3.93; O -0.26 5.87 2.82; C 3.11 8.91 3.27; O 3.26 9.05 1.83; C 7.09 5.18 3.27; O 7.24 5.32 1.84; C 6.16 2.74 1.16; O 5.30 1.88 0.43; C 2.17 6.47 1.16; O 1.32 5.60 0.43; C 4.82 6.84 2.76; O 5.29 7.24 1.46; C 1.12 1.46 3.27; O 1.27 1.60 1.83; C 0.84 10.57 2.76; O 1.31 10.96 1.46; C 1.64 4.12 4.24; O 1.70 4.10 2.84; C 8.80 3.12 2.76; O 9.28 3.51 1.47"}}], "denser_layers": "The search stopped once further copies bound over 3.5 eV more weakly than a lone one on PET-MAD. Beyond 13 in the cell further copies bind over 3.5 eV more weakly than a lone one in rev-vdW-DF2, so those rows are forced packings. A real layer may saturate well before that, or take up more by rebuilding the face further.", "lower_structures": ["In rev-vdW-DF2, with 16 in the cell, a start in which one of the slab's atoms left its site ended 1.98 eV a cell lower, so that layer is at best metastable."], "whether_the_methods_agree_on_further_copies": {"margin_eV": 0.05, "on_each_member's_sign": {"agree": 6, "disagree": 2}, "on_each_pair's_order": {"agree": 27, "disagree": 0, "too_close_to_tell": 1}}, "doubts": ["Some of these results are doubtful; see the notes after them."], "notes_on_the_results": {"doubts": ["With 16, 18 in the cell, atoms of the slab move by up to 1.8 Å, which the listed structures don't show. So those energies include a lifting of atoms or a rebuilding of the face, which wasn't searched for itself. They can lie several eV a cell above the lowest, so no further copy's energy is listed between such a row and the next."]}, "run_times": ["a search for a fragment's layers with the learned potential PET-MAD (156 atoms): 8,113 s on 16 vCPUs (AMD EPYC).", "anneals by molecular dynamics, and relaxations with a learned potential, and not DFT, 10 runs (71 to 156 atoms): 110 to 172 s each on one shared H100.", "relaxations with a learned potential, and not DFT, 10 runs (71 to 156 atoms): 1 to 4 s each on one shared H100.", "rev-vdW-DF2 relaxation of a slab in our DFT code, 45 runs (66 to 156 atoms): 29 to 953 s each on 16 vCPUs (AMD EPYC, Intel Xeon).", "rev-vdW-DF2 single point on a slab in our DFT code, with a search for lower electronic states, 12 runs (66 to 156 atoms): 27 to 693 s each on 16 vCPUs (AMD EPYC, Intel Xeon).", "r²SCAN+rVV10 single point on a slab in our DFT code, with a search for lower electronic states, 11 runs (66 to 156 atoms): 185 to 363 s each on 16 vCPUs (AMD EPYC, Intel Xeon).", "optB88-vdW single point on a slab in our DFT code, with a search for lower electronic states, 11 runs (66 to 156 atoms): 40 to 142 s each on 16 vCPUs (AMD EPYC, Intel Xeon).", "RPBE single point on a slab in our DFT code, with a search for lower electronic states, 11 runs (66 to 156 atoms): 35 to 103 s each on 16 vCPUs (AMD EPYC).", "rev-vdW-DF2 force constants of an adsorbate by finite differences in our DFT code, 10 runs (71 to 156 atoms): 656 to 992 s each on 16 vCPUs (AMD EPYC)."]}